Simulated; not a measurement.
{"formula": "Rb2U2VSe6", "space_group": "C2/m", "property": "relaxed structure and formation energy", "method": {"name": "r²SCAN+rVV10", "program": "our DFT code", "known_error": "On compounds of Pa to Cm in our tests, with or without rVV10, it missed over 50 measured formation enthalpies by 0.07 to 0.08 eV per atom and 147 volumes by 2.2% on average. Its competing phases and elements may have used any of our builds. Put on one zero, their energies agreed within 0.13 meV per atom in nine of ten, but about one magnetic run in fifty ended in another state."}, "notes": ["A learned potential took the relaxation's first steps, and DFT finished it. No distortion of lower symmetry was looked for, except any that an order of spins or orbitals brings, so the crystal may be unstable against one.", "The values with spin–orbit coupling rest on a further run, with no atom moved and the spins started along c. All the others leave it out. With Pa to Cm we haven't tested the coupling's effect on the formation energy against measurement, and it can differ much between functionals and between programs.", "The hull is built from a list of measured and predicted phases of these elements, in the same method. Most of those were relaxed by a learned potential and then loosely by DFT, which in a few left the potential's cell as it was.", "In our tests the cohesive energies of 22 transition metals missed by 0.4 eV per atom on average, and a compound carries its elements' errors in proportion.", "In our tests the cohesive energies of Th to Cm missed by up to 1 eV per atom.", "A label such as Se1 counts that element's sites, in the structure's order.", "The formation energy is relative to bcc Rb, α-U, bcc V and trigonal Se.", "Our list of phases has no other structure of this formula, so none was compared.", "A partly filled 5f shell has several states in r²SCAN, and a calculation can end in one that is up to 0.1 eV per atom above the lowest, with another gap and another ranking of the magnetic orders.", "The moments on uranium are the spins alone, without the orbital moment, which opposes the spin and is usually as large or larger. The real moments on uranium, and their order, may be quite different, or they may vanish.", "Uranium has no stable isotope, so this crystal is radioactive.", "r²SCAN+rVV10 can give a metal moments that are too large, or that the real one lacks, and can choose the wrong order."], "caution": "Some of these results are doubtful; see the notes after them.", "structure": {"cell": {"a": 7.016, "b": 12.023, "c": 8.438, "beta": 106.46}, "sites": [["Rb", "4g", 0, 0.1696, 0], ["U", "4h", 0, 0.3334, 0.5], ["V", "2c", 0, 0, 0.5], ["Se", "4i", 0.2525, 0, 0.311], ["Se", "8j", 0.2254, 0.1587, 0.6917]], "relaxed_in": "r²SCAN+rVV10", "before_relaxation": {"source": "a calculated one from the Alexandria database", "space_group": "C2/m", "cell": {"a": 7.003, "b": 12.01, "c": 8.592, "beta": 106.18}, "sites": [["Rb", "4g", 0, 0.1704, 0], ["U", "4h", 0, 0.3332, 0.5], ["V", "2c", 0, 0, 0.5], ["Se", "4i", 0.249, 0, 0.313], ["Se", "8j", 0.2235, 0.1569, 0.6883]]}}, "values": {"formation_energy_eV_per_atom": -1.468, "energy_above_hull_meV_per_atom": 20, "cohesive_energy_eV_per_atom": 4.63, "band_gap_eV": 0.0, "states_at_fermi_level_per_eV_per_atom": 0.19, "unenhanced_sommerfeld_coefficient_mJ_per_K2_per_mol_of_atoms": 0.45, "density_g_per_cm3": 5.7, "volume_Å3_per_atom": 31.03, "magnetic_order": "ferromagnetic", "kind_of_order_is_decided_in_this_method": false, "net_moment_μB_per_formula_unit": 7.0, "formation_energy_with_spin_orbit_eV_per_atom": -1.471, "band_gap_with_spin_orbit_eV": 0.0, "states_at_fermi_level_with_spin_orbit_per_eV_per_atom": 0.21, "dimensions_of_bonding": 3, "is_polar": false, "nearest_neighbours_Å": {"V–Se": 2.7, "U–Se": 2.83, "Rb–Se": 3.4}, "neighbours": {"Rb": "6 Se (2 at 3.40, 2 at 3.41 and 2 at 3.45 Å)", "U": "6 Se (2 at 2.83, 2 at 2.84 and 2 at 2.85 Å) [USe₆ octahedron, angles 84 to 94°]", "V": "6 Se at 2.70 Å [VSe₆ octahedron]", "Se1": "1 V at 2.70 Å, 2 U at 2.83 Å and 2 Rb at 3.40 Å", "Se2": "1 V at 2.70 Å, 2 U at 2.84 and 2.85 Å and 2 Rb at 3.41 and 3.45 Å"}, "lowest_mixture_of_other_formulas": [{"formula": "Rb2USe3", "space_group": "C2/m", "share_of_atoms": 0.545, "formation_energy_eV_per_atom": -1.571, "structure_is_by_analogy": true}, {"formula": "UVSe3", "space_group": "Pnma", "share_of_atoms": 0.455, "formation_energy_eV_per_atom": -1.389, "structure_is_from": "the Materials Project"}], "energy_above_that_mixture_meV_per_atom": 20}, "repeats": [{"of": "relaxation and ground state", "report": ["VASP relaxed Rb₂U₂VSe₆ again in r²SCAN+rVV10, from our DFT code's structure but with its own starting spins, with VASP's own PAW files and energies of the elements. Our DFT code's values are in brackets.", "It has space group C2/m, with a = 7.016 Å (7.016 Å), b = 12.036 Å (12.023 Å), c = 8.452 Å (8.438 Å), β = 106.47° (106.46°), and no atom shifted by more than 0.005 Å within the cell.", "Formation energy: −1.484 eV per atom (−1.468).", "Volume: 31.11 Å³ per atom (31.03).", "Gap: 0.00 eV (0.00).", "Net moment: 7.00 μB per formula unit (7.00).", "Largest site moment: 2.37 μB (2.36).", "Magnetism: undecided, since the lowest states are too close to rank with confidence. One has opposed spins and no net moment, and the results here are for another, which is ferromagnetic, with a net moment of 7.00 μB per formula unit (μ₀M = 0.238 T). The moments within atomic spheres, whose radii are about 0.4 of each atom's shortest bond and so grow with it, are U 2.12, V 2.37, Se1 −0.08, Se2 −0.08 μB.", "This is the lowest state found from 13 collinear starts. On the structure relaxed from parallel spins, rougher runs with fewer k-points give the states these energies in meV per U or V atom, by the share of pairs that are opposed: parallel, 0; none of U–U at 4.01 Å, none of U–V at 4.01 Å, none at 4.04 Å and all at 8.42 Å, 0.0; none of U–U at 4.01 Å, none of U–V at 4.01 Å, half at 4.04 Å and all at 8.42 Å, +28; U opposed to V (none of U–U at 4.01 Å, all of U–V at 4.01 Å, all at 4.04 Å and all at 8.42 Å), +76; all of U–U at 4.01 Å, none of U–V at 4.01 Å, half at 4.04 Å and half at 8.42 Å, +92. With the full k-points, and relaxed only where that promised a gain, the best other state lies 0.1 meV per U or V atom higher. The list leaves out further states, from +96 up."], "run_times": {"this_calculation": ["The learned potential PET-OMat, finite-difference Hessian to precondition DFT's relaxation (11 atoms): 7 s on 4 vCPUs (Intel Xeon)."]}}], "notes_on_the_results": {"notes": ["The states at the Fermi level are averaged over about 0.1 eV. Its bands overlap so little that this average may be what gives it most of them, so they and the Sommerfeld coefficient are only rough.", "Through its 6 Se, U shares edges with 3 U and 3 V. Through its 6 Se, V shares edges with 6 U. That count leaves out Rb.", "The magnetic order is undecided, since the lowest states are too close to rank with confidence.", "Any gap is under 0.05 eV, as the valence and conduction bands touch or nearly do. r²SCAN puts the filled 5f levels of uranium too high and the empty ones too low, which can close a gap, and then makes its magnetic order unreliable.", "With spin–orbit coupling it has no gap, as the valence and conduction bands, of both spins together, touch. Without it there is none, as they touch.", "Its bands, in r²SCAN+rVV10, touch or overlap only slightly, and that functional can close a real gap."]}, "run_times": {"relaxation_and_ground_state": ["The learned potential PET-OMat, first guess at the structure, which DFT may not use (11 atoms): 7 s on 4 vCPUs (AMD EPYC).", "Our DFT code, r²SCAN+rVV10 single point (11 atoms, 30 k-points, spin-polarised): 36 s on 4 vCPUs (Intel Xeon).", "Our DFT code, r²SCAN+rVV10 single point, 19 runs: from 8 s (11 atoms, 100 k-points, light settings) to 97 s (22 atoms, 48 k-points, spin-polarised, light settings) on 16 vCPUs, summing to 13 min.", "Our DFT code, r²SCAN+rVV10 relaxation, 2 runs (11 atoms, spin-polarised): 3.1 min (63 k-points, 6 steps) and 3.1 min (108 k-points, 4 steps) on 16 vCPUs.", "Our DFT code, r²SCAN+rVV10 single point (11 atoms, 100 k-points, spin-polarised, light settings): 1.9 min on 16 vCPUs (Intel Xeon).", "Our DFT code, r²SCAN+rVV10 single point with band energies, 4 runs (11 atoms, 294 k-points, spin-polarised): from 42 s (bands at 44 k-points) to 1.7 min (bands at 217 k-points) on 16 vCPUs (Intel Xeon), summing to 4.4 min.", "Our DFT code, r²SCAN+rVV10 single point with density of states (11 atoms, 63 k-points, 504-point k-mesh for the density of states, spin-polarised): 85 s on 16 vCPUs (Intel Xeon).", "Our DFT code, r²SCAN+rVV10+SOC single point with density of states (11 atoms, 63 k-points, 504-point k-mesh for the density of states): 9.2 min on 16 vCPUs (Intel Xeon).", "Our DFT code, r²SCAN+rVV10+SOC single point with band energies (11 atoms, 63 k-points, bands at 18 k-points): 87 s on 16 vCPUs (Intel Xeon).", "Together these used 10 vCPU-hours."]}}